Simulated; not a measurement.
{"formula": "PtAu2Sn4", "space_group": "C2/m", "property": "plasma frequency and Fermi velocity", "method": {"name": "r²SCAN", "program": "The DFT code and BoltzTraP2 26.3.1", "known_error": "In our tests on 28 metals, its plasma frequencies missed the measured ones by 13% in the median and were mostly too high, most of all in the magnets Fe and FeSn, at 1.7 and 2.6 times the measured."}, "notes": ["BoltzTraP2 interpolated the bands from 2625 irreducible k-points. The sums over the Fermi surface are at 300 K, without spin–orbit coupling. The plasma frequency is Drude's, unscreened. All electrons are taken to have one mean free path λ, which isn't calculated. Correlations that make electrons heavier are left out."], "values": {"plasma_frequency_eV": 6.02, "rms_fermi_velocity_1e5_m_per_s": 8.85, "resistivity_times_mean_free_path_1e-16_ohm_m2": 12.7, "lowest_plasma_frequency_eV": 5.18, "highest_plasma_frequency_eV": 6.42, "resistivity_times_mean_free_path_along_best_axis_1e-16_ohm_m2": 11.2, "resistivity_times_mean_free_path_along_worst_axis_1e-16_ohm_m2": 17.0}, "structure": {"cell": {"a": 7.721, "b": 4.461, "c": 9.676, "beta": 104.28}, "sites": [["Pt", "2a", 0, 0, 0], ["Au", "4i", 0.1071, 0, 0.2952], ["Sn", "4i", 0.1955, 0, 0.6017], ["Sn", "4i", 0.3724, 0, 0.1186]], "relaxed_in": "r²SCAN", "starting_structure": "a calculated one from the Alexandria database"}, "ground_state": {"method": "r²SCAN", "program": "dft", "energy_above_hull_meV_per_atom": 58, "magnetic_order": "none"}, "notes_on_the_results": {"notes": ["The plasma frequency is 6.42 eV along b, 6.37 along a and 5.18 normal to the ab plane, with a root mean square of 6.02. On their own k-mesh, these sums have 0.41 states per eV and atom at the Fermi level.", "The resistivity times λ is 11.2 × 10⁻¹⁶ Ω m² along b, 11.3 along a and 17.0 normal to the ab plane, with a harmonic mean of 12.7.", "The remaining notes are on the crystal's structure and ground state.", "Another structure of this formula, one from Alexandria in space group C2/m too but with its atoms arranged differently, lies 51 meV per atom below the crystal."]}, "run_times": {"this_property": ["r²SCAN single point with band energies, 8 runs (7 atoms, 300 k-points): from 7 s (bands at 148 k-points) to 15 s (bands at 1,313 k-points) on 16 vCPUs, summing to 89 s.", "BoltzTraP2, band interpolation and Boltzmann transport, 4 runs (7 atoms, 7 bands): from 13 s (148 irreducible k-points) to 45 s (2,625 irreducible k-points) on 4 vCPUs (Intel Xeon), summing to 88 s.", "Together these used 30 vCPU-minutes."]}}